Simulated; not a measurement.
{"title": "Electromigration barriers: the Ni adatom on Ni2Si(101)", "crystal": {"formula": "Ni2Si", "structure": "δ phase", "space group": "Pnma (62)", "r²SCAN conventional cell's edges in Å, and its angles": [4.932, 3.698, 7.009, 90.0, 90.0, 90.0]}, "face": "An ideal cut, bare and relaxed, with no search for a reconstruction or segregation. It has Ni and Si outermost. Of this plane's 10 ideal cuts it's the lowest in r²SCAN, at the exact composition. Those cuts are all between whole layers. A face with only part of its top layer wasn't among them, and can be lower.", "method": "Plane-wave PAW DFT, in a periodic slab of 112 atoms, 8.6 Å thick, with its lowest layers held, about 15 Å of vacuum and a dipole correction, at the perfect crystal's lattice at 0 K, with no spin–orbit coupling or zero-point energy. The learned potential PET-MAD proposed the starting structures, and gives none of the values. Structures and vibrations are r²SCAN's, without spin, with 0.25 eV of Gaussian smearing and k-points about 0.21 Å⁻¹ apart. Energies are single points on an interpolated mesh that is twice as fine, extrapolated from 0.15 eV of smearing to none, each with a search for lower electronic and magnetic states at 0.28 Å⁻¹. PBEsol and RPBE take those structures, scaled to their own volumes of the crystal. The smooth cutoff's middle is 480 eV in r²SCAN and 360 eV in the others. The vibrations of the saddle of hop 3 were run separately, in 21 minutes on an H100, and aren't among its listed runs.", "lab_check": "This method missed its lab check. The main method differed from 11 measured barriers of a metal's own adatom, on faces of Al, Cu, Ir, Rh and W, by 22% on average (9 too high), and gave no value for 1 more. Our limit for passing is 20%. Vacancies, formation energies and compounds' faces are unchecked.", "our_tests": "In r²SCAN, on pure metals, larger slabs moved 47 defects' easiest barriers on average by 5% of their mean size (0.29 eV at most, and 8 by over 10%), their formation energies by 10% (0.22 eV, and 22), and 39 activation energies by 4% (0.28 eV, and 7). Denser k-points moved barriers and activation energies by under 1% on average, and δD's prefactor by up to twofold. Compounds' faces weren't tested so. A search can miss a lower form or route. ", "about": "As this defect travels it carries 1 Ni atom with it. A migration barrier is the highest saddle of the lowest route found on which the defect advances without end, over the lowest form that has the same atoms, which needn't lie on that route. How much it carries depends on its number too, so the activation energy adds its formation energy, with atoms taken from or given to the bulk. That is an effective energy at 300 °C, with the chemical potentials that the bulk's single defects set at the exact composition. δD is its number per area in equilibrium, with its vibrations' entropy, times its diffusion coefficient and an atom's volume, on a terrace with no steps or thermal expansion. Neither δD nor the activation energy is given where it forms for under 0.15 eV in this slab, since a face with so cheap a defect wouldn't stay as it was cut. Rates are from classical harmonic transition-state theory, with the forms in equilibrium with each other, and are poor for barriers under about 0.15 eV. All methods use r²SCAN's vibrations of all the free atoms, in which any mode under 0.7 THz counts as that, but for a saddle's unstable one. Diffusion is that of a walk on the listed hops. A hop with no prefactor of its own takes that of r²SCAN's limiting one, and a form with no vibrations of its own takes the entropy of r²SCAN's lowest. The walk's count of parallel paths can be threefold off. The temperatures stand for a working chip, an accelerated test and the hottest step in making its wiring, at zero pressure. The current's force isn't calculated here. Lengths are in Å, volumes in Å³, charges in e and moments in μB. Bader charges are rough, and are left out where the program found their basins unstable.", "search": {"about": "The potential tried the extra atom's hops, alone and in exchange with a neighbour. The defect could have at most two further misplaced atoms or empty sites, within about 5 Å, and no deeper than 1.6 Å. That width left out its displaced neighbours. A second search, from another seed, went on from the first. It sought no saddle over 7 eV. r²SCAN screened the likely hops by single points, and refined the lowest routes by climbing-image elastic bands.", "on the potential": {"forms": 18, "elastic bands": 327}, "in r²SCAN": {"single points": 39, "relaxations": 5, "elastic bands": 4}}, "supercell": [[7.3951, -8.5699, 0.0], [7.3951, 8.5699, 0.0], [0.0, 0.0, 24.0]], "top layers of the clean face, in r²SCAN": {"Si": {"mean Bader charge": 0.42}, "Ni": {"mean Bader charge": -0.27}}, "forms, with energies over each method's lowest": [{"form": 1, "energy, eV": {"r²SCAN": 0.0, "PBEsol": 0.0, "RPBE": 0.0}, "in r²SCAN": {"parts": [{"part": "Ni adatom", "height over the top": 0.88, "straight beneath": "Ni, 5.5 down", "neighbours": {"Si": "2 at 2.23", "Ni": "1 at 2.35, 2 at 2.56"}, "Bader charge": -0.16}], "structure": {"elements, in order": "Si16Ni32Si20Ni45", "positions": [[8.3195, -1.643, 7.2012], [10.1683, -4.1451, 7.9713], [2.7732, 1.4509, 8.8938], [8.3195, -1.5071, 10.3119], [12.0171, -1.643, 7.2012], [6.4708, 4.4248, 7.9713], [6.4708, 1.4509, 8.8938], [12.0171, -1.5071, 10.3119], [8.3195, 6.9269, 7.2012], [10.1683, 4.4248, 7.9713], [10.1683, 1.4509, 8.8938], [8.3195, 7.0628, 10.3119], [4.622, -1.643, 7.2012], [6.4708, -4.1451, 7.9713], [6.4708, -7.119, 8.8938], [4.622, -1.5071, 10.3119], [2.7732, 2.6689, 6.5], [8.3195, -3.9543, 6.5844], [2.7732, 0.0898, 6.9267], [8.3195, -5.8779, 8.2459], [10.1683, -1.8338, 8.5882], [0.9244, 0.1129, 8.6726], [8.3195, -3.4849, 9.156], [10.1683, -5.1411, 10.0498], [6.4708, 2.6689, 6.5], [4.622, 4.6156, 6.5844], [6.4708, 0.0898, 6.9267], [4.622, 2.692, 8.2459], [6.4708, 6.7361, 8.5882], [4.622, 0.1129, 8.6726], [4.622, 5.085, 9.156], [6.4708, 3.4288, 10.0498], [10.1683, 2.6689, 6.5], [8.3195, 4.6156, 6.5844], [10.1683, 0.0898, 6.9267], [8.3195, 2.692, 8.2459], [2.7732, -1.8338, 8.5882], [8.3195, 0.1129, 8.6726], [8.3195, 5.085, 9.156], [10.1683, 3.4288, 10.0498], [6.4708, -5.901, 6.5], [4.622, -3.9543, 6.5844], [13.8659, 0.0898, 6.9267], [12.0171, 2.692, 8.2459], [6.4708, -1.8338, 8.5882], [12.0171, 0.1129, 8.6726], [4.622, -3.4849, 9.156], [6.4708, -5.1411, 10.0498], [8.3194, -4.4595, 11.248], [2.7732, 1.7209, 11.8595], [10.1683, -1.5255, 13.1998], [8.3206, -4.4642, 14.6614], [8.3806, -7.4119, 15.1903], [4.6221, 4.1105, 11.248], [6.4781, 1.5432, 12.0076], [6.475, 7.0472, 13.2156], [4.6208, 4.1057, 14.6615], [4.5609, 1.158, 15.1901], [8.318, 4.0956, 11.2415], [10.1683, 1.5828, 11.9788], [2.7732, -1.5446, 13.0706], [8.3309, 4.1373, 14.6599], [8.3102, 1.1705, 15.1455], [4.6235, -4.4744, 11.2415], [6.4634, -7.0267, 12.0076], [6.4664, -1.5227, 13.2155], [4.6106, -4.4326, 14.66], [12.0264, 1.1705, 15.1455], [10.1683, -0.1486, 10.5168], [8.283, -6.7978, 10.5816], [10.1683, -2.6861, 11.097], [8.3068, -0.2121, 12.2538], [10.1683, -4.6672, 12.6608], [8.3135, -2.8919, 12.8956], [8.3163, -6.3106, 13.1408], [2.7732, 0.5851, 13.7238], [10.1683, -3.1919, 14.6909], [8.3247, -1.0755, 14.6035], [2.7731, 2.7609, 14.8992], [13.8514, -0.1481, 10.4907], [4.6585, 1.7721, 10.5816], [6.4682, 5.883, 11.0895], [12.0299, -0.2121, 12.2538], [6.4675, 3.8616, 12.6279], [12.0231, -2.8919, 12.8956], [4.6252, 2.2594, 13.1409], [6.4299, 0.5556, 14.0481], [6.4665, 5.3695, 14.676], [12.012, -1.0755, 14.6035], [6.4882, 2.7902, 14.914], [2.7732, -0.1497, 10.5497], [8.3177, 1.7733, 10.5931], [2.7732, -2.7233, 11.0452], [0.8522, -0.2306, 12.2281], [10.1683, 3.8906, 12.6516], [8.3081, 5.6712, 12.8741], [8.3237, 2.2718, 13.1339], [10.1683, 0.5723, 14.0005], [2.7732, -3.1208, 14.6851], [8.4268, 7.4761, 14.5873], [10.1683, 2.8011, 14.9168], [6.4853, -0.1481, 10.4907], [12.019, 1.7733, 10.5931], [6.4732, -2.6869, 11.0894], [4.6941, -0.2306, 12.2281], [6.474, -4.7083, 12.628], [4.6334, -2.8987, 12.8741], [12.013, 2.2719, 13.1339], [13.9068, 0.5557, 14.0481], [6.4749, -3.2004, 14.676], [4.5147, -1.0939, 14.5873], [6.4533, -5.7798, 14.914], [2.7732, 0.1169, 16.0235]]}}}, {"form": 2, "energy, eV": {"r²SCAN": 0.25, "PBEsol": 0.28, "RPBE": 0.18}, "in r²SCAN": {"parts": [{"part": "Ni adatom", "height over the top": 1.25, "straight beneath": "Ni, 8.1 down", "neighbours": {"Si": "1 at 2.19, 1 at 2.22", "Ni": "2 at 2.41"}}]}}, {"form": 3, "energy, eV": {"r²SCAN": 0.37, "PBEsol": 0.41, "RPBE": 0.46}, "in r²SCAN": {"parts": [{"part": "Ni on Si's site", "site's depth under the top": 0.5}, {"part": "Si adatom", "height over the top": 0.7, "straight beneath": "Ni, 2.9 down", "neighbours": {"Ni": "1 at 2.17, 1 at 2.21, 2 at 2.23"}}], "the parts' distances from each other, from an antisite's lattice site": [1.98]}}, {"form": 4, "energy, eV": {"r²SCAN": 0.54, "PBEsol": 0.62, "RPBE": 0.62}, "in r²SCAN": {"parts": [{"part": "Ni adatom", "height over the top": -0.03, "straight beneath": "no atom", "neighbours": {"Si": "1 at 2.14, 1 at 2.17", "Ni": "1 at 2.20, 1 at 2.37, 1 at 2.53, 1 at 2.56, 1 at 2.70"}}], "dumbbell": "Ni and Ni share Ni's site, 2.20 Å apart.", "other atoms far off any site, with that distance": [["Ni", 1.19], ["Si", 1.14], ["Si", 1.14]]}}, {"form": 5, "energy, eV": {"r²SCAN": 0.63, "PBEsol": 0.75, "RPBE": 0.68}, "in r²SCAN": {"parts": [{"part": "Ni adatom", "height over the top": 0.96, "straight beneath": "Ni, 3.3 down", "neighbours": {"Si": "1 at 2.20", "Ni": "3 at 2.37"}, "moment": 0.93}]}}], "hops, with energies likewise": [{"hop": 1, "from form": 4, "to form": 3, "moves": ["Si goes 1.07 Å, from off the sites to Si's site", "Ni goes 1.05 Å, from off the sites to Si's site", "Si goes 0.94 Å", "Ni goes 0.92 Å, from off the sites to Ni's site"], "saddle, eV": {"r²SCAN": 0.6, "PBEsol": 0.69, "RPBE": 0.67}, "r²SCAN Vineyard prefactor from form 1, THz": 2.9}, {"hop": 2, "from form": 2, "to form": 5, "moves": ["Ni goes 2.74 Å"], "saddle, eV": {"r²SCAN": 0.95, "PBEsol": 1.01, "RPBE": 0.85}}, {"hop": 3, "from form": 1, "to form": 2, "moves": ["Ni goes 3.4 Å"], "saddle, eV": {"r²SCAN": 1.19, "PBEsol": 1.23, "RPBE": 1.01}, "r²SCAN Vineyard prefactor from form 1, THz": 4.3}, {"hop": 4, "from form": 5, "to form": 1, "moves": ["Ni goes 3.54 Å"], "saddle, eV": {"r²SCAN": 1.24, "PBEsol": 1.51, "RPBE": 1.36}, "r²SCAN Vineyard prefactor from form 1, THz": 12.0}], "directions": {"along [010]": {"the hops in one period of r²SCAN's route, each in some orientation and sense": [1, 1], "limiting hop": {"r²SCAN": 1, "PBEsol": 1, "RPBE": 1}, "migration barrier, eV": {"r²SCAN": 0.6, "PBEsol": 0.69, "RPBE": 0.67, "spread": "0.09 eV, or 13% of their mean size"}, "form 1 isn't on this route, whose barrier from its own lowest form is, in eV": {"r²SCAN": 0.23, "PBEsol": 0.28, "RPBE": 0.21}, "activation energy, with its formation, eV": {"r²SCAN": 1.24, "PBEsol": 1.33, "RPBE": 1.16, "spread": "0.17 eV, or 14% of their mean size"}, "rates": {"r²SCAN unstable mode, i THz": 1.3, "r²SCAN Vineyard prefactor from form 1, in the fixed cell, THz": 2.9, "log10 of the passages over one such saddle each way, per second, over the number of defects in the lowest form": {"100 °C": {"r²SCAN": 4.3, "PBEsol": 3.1, "RPBE": 3.4, "spread": 1.2}, "300 °C": {"r²SCAN": 7.2, "PBEsol": 6.4, "RPBE": 6.6, "spread": 0.8}, "400 °C": {"r²SCAN": 7.9, "PBEsol": 7.3, "RPBE": 7.5, "spread": 0.6}}}, "log10 of the defect's own diffusion coefficient at 300 °C, in cm²/s": {"r²SCAN": -8.0, "PBEsol": -8.8, "RPBE": -8.6}, "log10 of δD, in cm³/s": {"100 °C": {"r²SCAN": -27.4, "PBEsol": -28.6, "RPBE": -26.3, "spread": 2.3}, "300 °C": {"r²SCAN": -21.5, "PBEsol": -22.4, "RPBE": -20.9, "spread": 1.5}, "400 °C": {"r²SCAN": -19.9, "PBEsol": -20.6, "RPBE": -19.3, "spread": 1.3}}, "limiting saddle, in r²SCAN": {"moving atoms": [{"element": "Si", "off the straight line": 0.06, "neighbours": {"Ni": "1 at 2.14, 1 at 2.18, 1 at 2.22, 2 at 2.39, 1 at 2.52"}, "Bader charge": 0.58}, {"element": "Ni", "off the straight line": 0.05, "neighbours": {"Si": "1 at 2.16, 1 at 2.24", "Ni": "1 at 2.28, 1 at 2.33, 1 at 2.49, 1 at 2.55, 1 at 2.63"}, "Bader charge": -0.34}, {"element": "Si", "off the straight line": 0.02, "neighbours": {"Ni": "1 at 2.15, 1 at 2.16, 1 at 2.21, 1 at 2.27, 1 at 2.57"}, "Bader charge": 0.54}, {"element": "Ni", "off the straight line": 0.04, "neighbours": {"Si": "1 at 2.18, 1 at 2.20", "Ni": "1 at 2.28, 1 at 2.40, 1 at 2.54, 1 at 2.63, 2 at 2.67"}, "Bader charge": -0.3}], "structure": {"elements, in order": "Si16Ni32Si20Ni45", "positions": [[8.3195, -1.643, 7.2012], [10.1683, -4.1451, 7.9713], [2.7732, 1.4509, 8.8938], [8.3195, -1.5071, 10.3119], [12.0171, -1.643, 7.2012], [6.4708, 4.4248, 7.9713], [6.4708, 1.4509, 8.8938], [12.0171, -1.5071, 10.3119], [8.3195, 6.9269, 7.2012], [10.1683, 4.4248, 7.9713], [10.1683, 1.4509, 8.8938], [8.3195, 7.0628, 10.3119], [4.622, -1.643, 7.2012], [6.4708, -4.1451, 7.9713], [6.4708, -7.119, 8.8938], [4.622, -1.5071, 10.3119], [2.7732, 2.6689, 6.5], [8.3195, -3.9543, 6.5844], [2.7732, 0.0898, 6.9267], [8.3195, -5.8779, 8.2459], [10.1683, -1.8338, 8.5882], [0.9244, 0.1129, 8.6726], [8.3195, -3.4849, 9.156], [10.1683, -5.1411, 10.0498], [6.4708, 2.6689, 6.5], [4.622, 4.6156, 6.5844], [6.4708, 0.0898, 6.9267], [4.622, 2.692, 8.2459], [6.4708, 6.7361, 8.5882], [4.622, 0.1129, 8.6726], [4.622, 5.085, 9.156], [6.4708, 3.4288, 10.0498], [10.1683, 2.6689, 6.5], [8.3195, 4.6156, 6.5844], [10.1683, 0.0898, 6.9267], [8.3195, 2.692, 8.2459], [2.7732, -1.8338, 8.5882], [8.3195, 0.1129, 8.6726], [8.3195, 5.085, 9.156], [10.1683, 3.4288, 10.0498], [6.4708, -5.901, 6.5], [4.622, -3.9543, 6.5844], [13.8659, 0.0898, 6.9267], [12.0171, 2.692, 8.2459], [6.4708, -1.8338, 8.5882], [12.0171, 0.1129, 8.6726], [4.622, -3.4849, 9.156], [6.4708, -5.1411, 10.0498], [8.3193, -4.4892, 11.2786], [2.7719, 1.6173, 11.9544], [10.1829, -1.5225, 13.1327], [8.0029, -3.6355, 15.083], [8.1911, -7.3438, 15.1535], [4.6244, 4.1048, 11.2998], [6.4962, 1.6192, 11.9143], [6.4774, 7.1379, 13.0822], [4.7567, 5.439, 15.5565], [4.7267, 1.3136, 15.136], [8.3228, 4.1247, 11.2372], [10.1667, 1.5355, 11.9945], [2.7658, -1.3108, 13.2064], [8.4038, 4.1717, 14.4656], [8.2956, 1.1308, 15.1452], [4.6189, -4.4495, 11.2391], [6.4642, -6.9244, 11.9098], [6.4246, -1.4794, 13.0866], [4.5571, -4.5147, 14.511], [12.0094, 1.277, 15.1814], [10.1657, -0.1614, 10.5026], [8.3249, -6.794, 10.5572], [10.1962, -2.7151, 11.0795], [8.3352, -0.2221, 12.2585], [10.1672, -4.6802, 12.73], [8.3014, -2.8581, 12.8347], [8.2736, -6.2489, 13.0516], [2.7697, 0.8525, 14.0819], [10.1106, -3.0589, 14.715], [8.2192, -1.1715, 14.6128], [13.8586, -0.156, 10.5215], [4.6219, 1.7777, 10.5502], [6.4528, 5.8686, 11.0722], [11.9916, -0.2243, 12.2546], [6.5517, 3.9248, 12.671], [12.0484, -2.941, 12.9907], [4.6785, 2.3007, 13.0169], [6.4901, 0.5993, 13.9358], [6.7029, 5.5756, 14.6552], [12.0744, -1.057, 14.637], [6.5873, 2.8528, 14.9162], [2.769, -0.1465, 10.5015], [8.343, 1.7747, 10.5803], [2.7658, -2.7151, 11.0147], [0.9412, -0.1393, 12.2165], [10.1663, 3.86, 12.6159], [8.3808, 5.8191, 12.7921], [8.3319, 2.2306, 13.1262], [10.1708, 0.5217, 14.0352], [2.8221, -3.0952, 14.6003], [8.3029, 7.6289, 14.557], [10.1321, 2.7666, 14.9131], [6.4801, -0.1557, 10.5087], [11.9962, 1.7735, 10.5768], [6.4695, -2.7063, 11.0439], [4.5983, -0.152, 12.1998], [6.4071, -4.6091, 12.6721], [4.5392, -2.7556, 12.7826], [12.0174, 2.2462, 13.0991], [13.8021, 0.6674, 13.9563], [6.0178, -2.898, 14.7735], [4.5826, -0.8917, 14.5663], [6.5974, -5.5614, 14.9206], [4.1153, 3.4627, 14.9504], [1.8581, 3.151, 15.084]]}}}, "across [010]": {"the hops in one period of r²SCAN's route, each in some orientation and sense": [4, 3, 2], "limiting hop": {"r²SCAN": 4, "PBEsol": 4, "RPBE": 4}, "migration barrier, eV": {"r²SCAN": 1.24, "PBEsol": 1.51, "RPBE": 1.36, "spread": "0.27 eV, or 19% of their mean size"}, "activation energy, with its formation, eV": {"r²SCAN": 1.88, "PBEsol": 2.15, "RPBE": 1.85, "spread": "0.30 eV, or 15% of their mean size"}, "rates": {"r²SCAN unstable mode, i THz": 3.4, "r²SCAN Vineyard prefactor from form 1, in the fixed cell, THz": 12.0, "log10 of the passages over one such saddle each way, per second, over the number of defects in the lowest form": {"100 °C": {"r²SCAN": -3.8, "PBEsol": -7.4, "RPBE": -5.3, "spread": 3.6}, "300 °C": {"r²SCAN": 2.1, "PBEsol": -0.2, "RPBE": 1.1, "spread": 2.3}, "400 °C": {"r²SCAN": 3.7, "PBEsol": 1.7, "RPBE": 2.9, "spread": 2.0}}}, "log10 of the defect's own diffusion coefficient at 300 °C, in cm²/s": {"r²SCAN": -12.0, "PBEsol": -14.1, "RPBE": -12.8}, "log10 of δD, in cm³/s": {"100 °C": {"r²SCAN": -34.3, "PBEsol": -37.8, "RPBE": -33.8, "spread": 4.0}, "300 °C": {"r²SCAN": -25.5, "PBEsol": -27.7, "RPBE": -25.0, "spread": 2.7}, "400 °C": {"r²SCAN": -23.1, "PBEsol": -24.9, "RPBE": -22.6, "spread": 2.3}}, "limiting saddle, in r²SCAN": {"moving atoms": [{"element": "Ni", "off the straight line": 0.47, "neighbours": {"Ni": "1 at 2.19, 1 at 2.22", "Si": "1 at 2.86"}, "Bader charge": 0.2, "moment": 1.14}], "structure": {"elements, in order": "Si16Ni32Si20Ni45", "positions": [[8.3195, -1.643, 7.2012], [10.1683, -4.1451, 7.9713], [2.7732, 1.4509, 8.8938], [8.3195, -1.5071, 10.3119], [12.0171, -1.643, 7.2012], [6.4708, 4.4248, 7.9713], [6.4708, 1.4509, 8.8938], [12.0171, -1.5071, 10.3119], [8.3195, 6.9269, 7.2012], [10.1683, 4.4248, 7.9713], [10.1683, 1.4509, 8.8938], [8.3195, 7.0628, 10.3119], [4.622, -1.643, 7.2012], [6.4708, -4.1451, 7.9713], [6.4708, -7.119, 8.8938], [4.622, -1.5071, 10.3119], [2.7732, 2.6689, 6.5], [8.3195, -3.9543, 6.5844], [2.7732, 0.0898, 6.9267], [8.3195, -5.8779, 8.2459], [10.1683, -1.8338, 8.5882], [0.9244, 0.1129, 8.6726], [8.3195, -3.4849, 9.156], [10.1683, -5.1411, 10.0498], [6.4708, 2.6689, 6.5], [4.622, 4.6156, 6.5844], [6.4708, 0.0898, 6.9267], [4.622, 2.692, 8.2459], [6.4708, 6.7361, 8.5882], [4.622, 0.1129, 8.6726], [4.622, 5.085, 9.156], [6.4708, 3.4288, 10.0498], [10.1683, 2.6689, 6.5], [8.3195, 4.6156, 6.5844], [10.1683, 0.0898, 6.9267], [8.3195, 2.692, 8.2459], [2.7732, -1.8338, 8.5882], [8.3195, 0.1129, 8.6726], [8.3195, 5.085, 9.156], [10.1683, 3.4288, 10.0498], [6.4708, -5.901, 6.5], [4.622, -3.9543, 6.5844], [13.8659, 0.0898, 6.9267], [12.0171, 2.692, 8.2459], [6.4708, -1.8338, 8.5882], [12.0171, 0.1129, 8.6726], [4.622, -3.4849, 9.156], [6.4708, -5.1411, 10.0498], [8.3237, -4.4681, 11.2483], [2.7664, 1.5696, 12.0005], [10.1892, -1.5211, 13.1395], [8.2926, -4.3175, 14.8356], [8.3148, -7.3962, 15.1275], [4.6233, 4.1052, 11.2411], [6.4646, 1.57, 11.9845], [6.4755, 7.0476, 13.1953], [4.6058, 4.1099, 14.6471], [4.6466, 1.1839, 15.1665], [8.3163, 4.1112, 11.2448], [10.1656, 1.599, 11.9394], [2.7798, -1.5129, 13.2199], [8.3018, 4.1266, 14.6572], [8.3475, 1.1782, 15.1635], [4.6098, -4.4582, 11.2309], [6.4907, -7.0098, 11.9779], [6.4835, -1.5233, 13.1766], [4.554, -4.5232, 14.618], [12.0136, 1.1995, 15.1478], [10.1716, -0.1524, 10.5068], [8.3278, -6.7926, 10.5924], [10.1668, -2.6976, 11.0772], [8.3177, -0.2139, 12.2319], [10.1857, -4.6829, 12.6436], [8.3111, -2.917, 12.9036], [8.3215, -6.25, 13.1404], [2.7974, 0.5736, 14.0344], [10.1807, -3.146, 14.6888], [8.4162, -1.0083, 14.5659], [2.7151, 2.8269, 14.9282], [13.8756, -0.1519, 10.4998], [4.6158, 1.7731, 10.5982], [6.4715, 5.8784, 11.0914], [12.0432, -0.2193, 12.2292], [6.4685, 3.8641, 12.6338], [12.023, -2.8921, 12.885], [4.6159, 2.2611, 13.1427], [6.4978, 0.5586, 14.0017], [6.4521, 5.3758, 14.6745], [12.0105, -1.0586, 14.5872], [6.4612, 2.7809, 14.9193], [2.7758, -0.1455, 10.5119], [8.3091, 1.7741, 10.5849], [2.7645, -2.6876, 11.0895], [0.9362, -0.2029, 12.249], [10.1659, 3.8678, 12.6387], [8.3184, 5.6793, 12.8918], [8.3175, 2.2616, 13.1294], [10.1946, 0.5867, 13.9384], [2.7605, -3.1988, 14.6767], [8.3198, 7.4978, 14.6021], [10.1197, 2.7647, 14.9336], [6.4661, -0.1484, 10.5079], [12.0303, 1.7732, 10.5821], [6.4734, -2.6902, 11.0822], [4.6218, -0.2231, 12.2655], [6.4419, -4.7104, 12.593], [4.5975, -2.8766, 12.8591], [12.0188, 2.2474, 13.1062], [13.8619, 0.5666, 13.998], [6.3488, -3.2734, 14.5798], [4.693, -1.091, 14.6474], [6.4949, -5.7803, 14.8988], [-0.1684, 6.5567, 16.1476]]}}}}, "for reference, copper's adatom on (111), calculated alike": {"migration barrier, eV": {"r²SCAN": 0.05, "PBEsol": 0.05, "RPBE": 0.05}, "activation energy, with its formation, eV": {"r²SCAN": 0.94, "PBEsol": 0.99, "RPBE": 0.75}}, "doubts": ["Some of these results are doubtful; see the notes after them."], "notes_on_the_results": {"doubts": ["Some of its structures, but not all, have moments on the slab's held underside, and their magnetism lowers them by up to 0.29 eV in r²SCAN. So that much of its energies' differences may not be the defect's own.", "The search found other magnetic states, lower by up to 0.29 eV in r²SCAN, 0.02 eV in PBEsol and 0.05 eV in RPBE. Their energies are used, but their structures weren't relaxed again. r²SCAN tends to overstate metals' magnetism."]}, "run_times": ["r²SCAN relaxation of the crystal, and its stresses in each functional, in the DFT code (12 atoms): 153 s on 16 vCPUs (AMD EPYC).", "r²SCAN relaxation of the clean face in the DFT code (28 atoms): 26 s on 16 vCPUs (AMD EPYC).", "r²SCAN relaxation (112 atoms): 67 s on 16 vCPUs (Intel Xeon).", "r²SCAN single point, with a search for lower electronic states, in the DFT code, 2 runs (112 to 113 atoms): 1,628 to 1,778 s each on 16 vCPUs (AMD EPYC, Intel Xeon 6975P-C).", "PBEsol single point, with a search for lower electronic states, in the DFT code, 8 runs (112 to 113 atoms): 18 to 28 s each on one H100.", "RPBE single point, with a search for lower electronic states, in the DFT code, 8 runs (112 to 113 atoms): 18 to 29 s each on one H100.", "r²SCAN vibrations in the DFT code (112 atoms): 172 s on one H100.", "search for forms and paths on a learned potential (113 atoms): 3,855 s on 16 vCPUs (AMD EPYC).", "r²SCAN single points on proposed structures in the DFT code, 8 runs (113 atoms): 14 to 29 s each on one H100.", "r²SCAN relaxation, 5 runs (113 atoms): 13 to 19 s each on one H100.", "r²SCAN climbing-image elastic band in the DFT code, 4 runs (113 atoms): 42 to 56 s each on one H100.", "r²SCAN single point, with a search for lower electronic states, in the DFT code, 8 runs (113 atoms): 38 to 72 s each on one H100.", "r²SCAN vibrations, for some of the atoms, in the DFT code, 3 runs (113 atoms): 219 to 278 s each on one H100.", "PBEsol single point, with a search for lower electronic states, in the DFT code, 2 runs (113 atoms): 327 to 1,689 s each on 16 vCPUs (Intel Xeon).", "RPBE single point, with a search for lower electronic states, in the DFT code, 2 runs (113 atoms): 478 to 727 s each on 16 vCPUs (AMD EPYC, Intel Xeon).", "r²SCAN vibrations, for some of the atoms, in the DFT code, 10 runs (113 atoms): 6,374 to 33,070 s each on 16 vCPUs (AMD EPYC, Intel Xeon).", "search for forms and paths on a learned potential (113 atoms): 2,312 s on 32 vCPUs (AMD EPYC)."]}